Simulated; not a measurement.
{"formula": "CuHg2AlS4", "space_group": "I-4", "property": "second-order optical susceptibility", "method": {"name": "r²SCAN perturbation theory to third order, for the electrons at low frequency with the ions held", "program": "The DFT code, with our own scripts for the figures over directions", "known_error": "The error of these figures isn't known, since our tests against measurement counted no such run."}, "notes": ["The response has local fields but no excitons, and keeps r²SCAN's own gap, which is about 0.5 eV on its k-mesh, though a mesh can miss the band edges.", "Copper's filled 3d levels lie too high in r²SCAN, which often makes the gap far too narrow, so the electrons' response may be several times too large.", "The values leave out spin–orbit coupling.", "The remaining notes are on the crystal's structure and ground state.", "r²SCAN puts Cu's and Ag's filled d levels too high, so such a compound's gap is typically 0.6 to 1.1 eV too narrow, and can close."], "caution": "Some of these results are doubtful; see the notes after them.", "values": {"powder_d_pm_per_V": null, "largest_d_with_pump_and_harmonic_polarised_alike_pm_per_V": null}, "structure": {"cell": {"a": 5.648, "c": 10.938}, "sites": [["Cu", "2a", 0, 0, 0], ["Hg", "2b", 0, 0, 0.5], ["Hg", "2c", 0, 0.5, 0.25], ["Al", "2d", 0, 0.5, 0.75], ["S", "8g", 0.2057, 0.2531, 0.8745]], "relaxed_in": "r²SCAN", "starting_structure": "a calculated one from the Alexandria database"}, "ground_state": {"method": "r²SCAN", "program": "dft", "energy_above_hull_meV_per_atom": 16, "magnetic_order": "none"}, "notes_on_the_results": {"notes": ["This run failed a check, so its figures are only in these notes, as calculated, and aren't given as values. In r²SCAN the least direct gap is only 0.50 eV, which is too small for us to rely on a response of third order.", "d = χ⁽²⁾/2 in pm/V, with x, y and z along a, b and c: d₃₁ = −26.2, d₁₄ = −19.1, and symmetry gives the rest.", "Kurtz and Perry's root mean square over orientations, as for a powder, is 27.4 pm/V. With the pump and its harmonic polarised alike, d reaches 37.4 pm/V, at θ = 55° from z and φ = 18° from x.", "The electrons' refractive index at low frequency is 2.947 for light polarised across c and 2.823 along it. Miller's ratio, the powder's d over the cube of the mean susceptibility of 7.45, is 0.066 pm/V. The run bounds its own numerical error at 0.05 pm/V in an entry of d."]}, "run_times": {"this_property": ["r²SCAN DFPT Raman tensors and χ⁽²⁾ with their ground state (8 atoms, 4×4×4 k-mesh, 8×8×8 k-mesh for the density and further k-points of its own for the field's response): 4.5 min on 16 vCPUs (AMD EPYC)."]}}